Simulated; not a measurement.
{"formula": "Sn3GeO5", "space_group": "P2_1", "property": "relaxed structure and formation energy", "method": {"name": "r²SCAN", "program": "dft", "known_error": "On oxides and halides in our tests, it missed measured formation enthalpies by 0.07 eV per atom and volumes by 1% on average. Its competing phases and elements may have used any of our builds. Put on one zero, their energies agreed within 0.13 meV per atom in nine of ten, but about one magnetic run in fifty ended in another state."}, "notes": ["The values with spin–orbit coupling rest on a further run, with no atom moved. All the others leave it out.", "The hull is built from a list of measured and predicted phases of these elements, in the same method. Most of those were relaxed by a learned potential and then loosely by DFT, which in a few left the potential's cell as it was.", "A label such as Sn1 counts that element's sites, in the structure's order.", "The formation energy is relative to grey Sn, diamond Ge and O₂ molecules.", "Our list of phases has no other structure of this formula, so none was compared.", "The gap in r²SCAN is typically 20 to 30% too narrow, by our tests."], "values": {"formation_energy_eV_per_atom": -1.468, "energy_above_hull_meV_per_atom": 90, "cohesive_energy_eV_per_atom": 4.56, "band_gap_eV": 1.88, "gap_is_direct": false, "least_direct_gap_eV": 2.19, "density_g_per_cm3": 5.69, "volume_Å3_per_atom": 16.49, "magnetic_order": "none", "formation_energy_with_spin_orbit_eV_per_atom": -1.459, "band_gap_with_spin_orbit_eV": 1.86, "least_direct_gap_with_spin_orbit_eV": 2.15, "dimensions_of_bonding": 3, "is_polar": true, "nearest_neighbours_Å": {"Ge–O": 1.76, "Sn–O": 2.08}, "neighbours": {"Sn1": "4 O (1 at 2.08, 1 at 2.14 and 2 at 2.44 Å, the nearest two 102° apart) [SnO₄, all to one side, with angles of 71 to 136°]", "Sn2": "5 O (3 at 2.14 to 2.22 and 2 at 2.85 to 2.89 Å) [SnO₃ trigonal pyramid]", "Sn3": "4 O at 2.11 to 2.39 Å [SnO₄, all to one side, with angles of 73 to 154°]", "Ge": "4 O (1 at 1.76, 2 at 1.77 and 1 at 1.78 Å) [GeO₄ tetrahedron, angles 103 to 114°]", "O1": "3 Sn (1 at 2.08, 1 at 2.11 and 1 at 2.14 Å)", "O2": "1 Ge at 1.77 Å and 2 Sn at 2.15 and 2.44 Å", "O3 and O4": "1 Ge at 1.77 to 1.78 Å and 3 Sn (2 at 2.14 to 2.44 and 1 at 2.85 to 2.89 Å)", "O5": "1 Ge at 1.76 Å and 2 Sn at 2.22 and 2.39 Å"}, "shortest_distances_of_other_pairs_Å": {"Sn–Sn": 3.38, "Sn–Ge": 3.49}, "lowest_mixture_of_other_formulas": [{"formula": "SnO2", "space_group": "P4_2/mnm", "share_of_atoms": 0.833, "formation_energy_eV_per_atom": -1.869, "structure_is_from": "the Materials Project"}, {"formula": "Ge", "share_of_atoms": 0.111}, {"formula": "Sn", "share_of_atoms": 0.056}], "energy_above_that_mixture_meV_per_atom": 90}, "structure": {"cell": {"a": 5.392, "b": 10.031, "c": 5.498, "beta": 93.49}, "sites": [["Sn", "2a", 0.0002, 0, 0.0042], ["Sn", "2a", 0.0592, 0.7475, 0.5074], ["Sn", "2a", 0.4724, 0.2474, 0.0554], ["Ge", "2a", 0.4535, 0.0237, 0.5594], ["O", "2a", 0.1711, 0.6674, 0.8574], ["O", "2a", 0.2388, 0.5762, 0.3614], ["O", "2a", 0.2818, 0.0888, 0.799], ["O", "2a", 0.3212, 0.094, 0.2869], ["O", "2a", 0.4235, 0.8492, 0.5583]], "relaxed_in": "r²SCAN", "before_relaxation": {"source": "a calculated one from the Open Quantum Materials Database", "space_group": "P2_1", "cell": {"a": 5.26, "b": 10.032, "c": 5.442, "beta": 93.33}, "sites": [["Sn", "2a", 0.0111, 0, 0.011], ["Sn", "2a", 0.0275, 0.7483, 0.5063], ["Sn", "2a", 0.4767, 0.2579, 0.0472], ["Ge", "2a", 0.4724, 0.0203, 0.5528], ["O", "2a", 0.1529, 0.6807, 0.8769], ["O", "2a", 0.2019, 0.5631, 0.3847], ["O", "2a", 0.3124, 0.0892, 0.8058], ["O", "2a", 0.3224, 0.0999, 0.2902], ["O", "2a", 0.4239, 0.8463, 0.5443]]}}, "notes_on_the_results": {"notes": ["DFT reaches this structure both by itself and after a learned potential has taken the relaxation's first steps. No distortion of lower symmetry was looked for, except any that an order of spins or orbitals brings, so the crystal may be unstable against one.", "Through its 4 O, Sn1 shares edges with 3 Sn, and corners with 1 Sn (Sn–O–Sn 130°) and 3 Ge. Through its 5 O, Sn2 shares edges with 3 Sn and 1 Ge, and corners with 2 Sn (Sn–O–Sn 99 to 103°) and 2 Ge. Through its 4 O, Sn3 shares edges with 2 Sn, and corners with 3 Sn (Sn–O–Sn 99 to 130°) and 3 Ge. Through its 4 O, Ge shares an edge with 1 Sn, and corners with 8 Sn.", "The relaxed crystal is itself among the listed phases, one built by analogy.", "No moments survive from a start with parallel spins.", "The band gap is indirect, from the zone-boundary point k = (0, 0, 0.5) to a point near k = (0.2, 0, 0.25). The least direct gap lies at a point near k = (0.1, 0.01, 0.31). Here k is in the reciprocal axes of the conventional cell."]}, "run_times": {"relaxation_and_ground_state": ["The learned potential PET-MAD, first guess at the structure, which DFT may not use (18 atoms): 13 s on 4 vCPUs (Intel Xeon).", "r²SCAN single point, 4 runs (18 atoms): from 9 s (18 k-points) to 70 s (144 k-points) on 4 vCPUs, summing to 2.3 min.", "r²SCAN relaxation, 2 runs (18 atoms): 32 s (24 k-points, 6 steps) and 66 s (36 k-points, 7 steps) on 4 vCPUs (Intel Xeon).", "r²SCAN single point with band energies, 3 runs (18 atoms, 36 k-points): from 16 s (bands at 25 k-points) to 69 s (bands at 99 k-points) on 4 vCPUs, summing to 1.8 min.", "r²SCAN+SOC single point with band energies (18 atoms, 18 k-points, bands at 15 k-points): 2.1 min on 4 vCPUs (Intel Xeon Platinum 8375C).", "Together these used 32 vCPU-minutes."]}}